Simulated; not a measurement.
{"material": "amorphous Si₂₄Se₇₆", "nominal_atomic_percent": {"Se": 76.0, "Si": 24.0}, "how_its_cells_were_made": "A learned potential (a NEP) cooled 6 melts of about 100 atoms (starting temperature 1200 K) at 0.7 K/ps, under 0.3 GPa, and another, PET-MAD, annealed them. VASP, in r²SCAN+rVV10 without spin, then relaxed each glass's atoms and volume at 0 K. The melts were cooled under a load, which was chosen to bring six trial glasses near their measured densities. So fast a quench leaves more disorder than a real glass has, and the composition may really crystallise or unmix.", "cell": "Number 4 of 6. One cell's values scatter about the glass's.", "atoms_in_the_cell": {"Se": 76, "Si": 24}, "structure": {"method": "A learned potential's quench, last relaxed in r²SCAN+rVV10 by our DFT code.", "cubic_cell_side_angstrom": 14.603, "positions_angstrom": {"Se": [[5.36, 7.37, 2.06], [8.69, 8.72, 2.92], [5.66, 4.54, 4.94], [1.28, 13.42, 4.61], [6.37, 7.81, 10.11], [0.77, 7.71, 7.98], [4.99, 13.97, 3.4], [14.48, 1.42, 13.61], [0.72, 10.26, 3.1], [9.99, 6.81, 12.3], [4.28, 10.34, 12.02], [2.75, 13.74, 8.06], [5.19, 12.41, 5.14], [12.99, 8.38, 0.7], [13.76, 11.03, 7.07], [13.53, 1.14, 2.74], [2.31, 2.12, 4.28], [12.82, 9.89, 10.7], [3.58, 6.45, 7.18], [9.49, 4.55, 12.17], [3.16, 6.41, 10.85], [1.38, 2.08, 9.83], [0.12, 5.01, 12.55], [10.61, 10.94, 13.94], [10.51, 14.58, 0.4], [5.86, 5.85, 6.89], [14.4, 11.43, 14.22], [2.04, 9.08, 1.53], [8.16, 12.43, 1.93], [3.51, 10.94, 4.25], [8.14, 14.14, 10.49], [6.05, 11.39, 8.93], [7.71, 13.98, 6.76], [4.26, 5.93, 3.68], [6.38, 9.17, 3.08], [10.6, 4.51, 1.37], [7.47, 9.42, 6.46], [14.32, 8.57, 4.4], [11.63, 3.51, 12.48], [3.03, 6.08, 0.08], [2.94, 13.88, 11.57], [8.87, 2.59, 8.72], [12.63, 6.39, 6.23], [9.32, 12.77, 5.54], [2.76, 10.13, 6.39], [5.11, 1.77, 9.39], [11.3, 1.45, 11.43], [10.99, 3.09, 5.25], [1.34, 3.6, 1.31], [5.11, 3.39, 1.33], [7.82, 2.28, 13.56], [5.07, 8.66, 13.47], [3.61, 7.9, 5.3], [13.97, 1.13, 6.54], [1.12, 8.57, 12.56], [8.02, 1.63, 2.65], [12.37, 7.83, 9.58], [9.03, 6.14, 5.81], [14.3, 4.77, 5.74], [6.18, 5.26, 12.79], [2.23, 3.65, 8.24], [14.14, 13.14, 10.11], [3.26, 2.91, 12.69], [10.11, 7.62, 10.08], [11.17, 0.0, 8.19], [9.92, 11.18, 8.86], [10.92, 9.51, 5.74], [2.33, 14.55, 1.19], [1.84, 10.53, 9.69], [6.81, 0.18, 14.05], [4.0, 2.39, 7.38], [8.3, 5.17, 1.38], [11.55, 6.04, 2.86], [12.57, 3.66, 8.73], [7.94, 10.78, 11.88], [11.91, 11.69, 2.49]], "Si": [[11.01, 5.36, 4.97], [2.79, 0.03, 3.42], [1.88, 6.45, 12.73], [3.16, 0.63, 9.72], [0.36, 0.92, 4.52], [11.05, 2.05, 9.23], [9.3, 10.8, 6.72], [8.04, 11.95, 9.92], [12.91, 3.14, 6.51], [1.19, 3.31, 13.65], [0.37, 9.26, 14.57], [7.37, 3.13, 1.05], [9.03, 8.35, 5.16], [12.49, 10.6, 0.56], [10.28, 12.4, 1.06], [6.12, 10.02, 10.75], [4.42, 4.38, 13.98], [1.8, 12.79, 9.9], [8.34, 14.55, 1.11], [8.93, 0.32, 8.49], [5.11, 7.04, 11.85], [0.6, 1.45, 1.2], [0.49, 9.25, 6.48], [14.22, 11.01, 9.31]]}}, "density": {"method": "The volume that VASP's r²SCAN+rVV10 gave after the learned potential's quench.", "known_error": "It was about 4% under the measured density in 32 chalcogenide glasses and films.", "g_per_cm3": 3.56}, "thermal_conductivity": {"method": "Calculated by the harmonic theory of Allen and Feldman, in r²SCAN+rVV10 without spin, by our plane-wave PAW DFT code. That relaxed the cell's atoms again at its volume, to 0.003 eV/Å, and found its force constants by perturbation theory, at 300 eV and Γ. They were interpolated to 4×4×4 wavevectors, with the long-ranged forces of the Born charges. A mode's diffusivity sums its couplings to the others by the heat flux, and we gave that sum's delta function a Gaussian's standard deviation of 0.44 meV, which is four spacings of the lower half of the modes. The modes have Bose–Einstein statistics, and the structure is frozen at every temperature. Anharmonicity, the long free paths of sound waves, any electrons' heat and a film's interfaces are left out.", "known_error": "It usually reads low, and it failed its check on changes. For about 35 chalcogenide glasses and films at room temperature, it gave a median of about 0.75 of the measured value, and 0.6 to 1.15 for eight in ten. Most bulk selenides read about 0.7, as did Ge₂Sb₂Te₅, the best-measured film, while one laboratory's films and two Te-rich glasses mostly read high. It followed the changes among bulk Ge–Ga–Se glasses, but among like tellurides it did worse than assuming none. Other temperatures are unchecked, and many such glasses soften or crystallise below 600 K.", "at_300_k_w_per_m_k": 0.14, "along_x_y_and_z_at_300_k_w_per_m_k": [0.133, 0.178, 0.107], "by_temperature_w_per_m_k": {"100 K": 0.116, "150 K": 0.126, "200 K": 0.133, "250 K": 0.137, "300 K": 0.14, "400 K": 0.143, "500 K": 0.144, "600 K": 0.145}}, "dielectric_response": {"method": "Perturbation theory in r²SCAN+rVV10 by our DFT code, on one shifted k-point, with the ions' part from the harmonic modes at Γ. One soft mode can dominate that part in a cell.", "known_error": "These weren't checked against measurements, and defect levels in a quenched cell's gap can inflate them. In 99 chalcogenide cells the electronic constant was a median 6% above that of a method in VASP, and the static one 9%.", "electronic_dielectric_constant": 5.11, "static_dielectric_constant": 6.42, "mean_born_charges_e": {"Se": -0.69, "Si": 2.2}}, "run_times": ["r²SCAN+rVV10 relaxation, perturbation theory with a field and Allen–Feldman sums in our DFT code (100 atoms): 985 s on 16 vCPUs (AMD EPYC)."]}